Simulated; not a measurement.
{"formula": "Na2SnGeBr6", "space_group": "R3", "property": "orbital make-up of the electronic states", "method": {"name": "r²SCAN+rVV10, with Löwdin's projections of the states", "program": "our DFT code", "known_error": "In our tests on 61 crystals, our DFT code and VASP agreed within 0.05 eV on a centre and 1 point on a share nine times in ten, but another choice of orbitals often changes a share by 10 to 60% of itself, and typically moves a centre by 0.1 eV, or by 0.3 for an early metal's d and 0.7 for a metal's p."}, "notes": ["Our DFT code projects the states on free atoms' orbitals, made orthogonal by Löwdin's method, and our own script averages over energy, so counts and shares are approximate.", "A shell's centre is the mean energy of the middle 80% of its filled states, over all its element's atoms, and its marks are the means around their 10% and 90% points. Its count includes its share of the bonds, so a formally empty shell has one too.", "Energies are from the valence-band top, and states are counted down to −17 eV. A shell may have gaps between its marks, so its centre is a mean and needn't be a level. Weight in a distant band can pull a mark far out, and the centre too.", "The shares of the highest filled and the lowest empty state are means over any states that are degenerate with them. Those within 0.3 eV can differ, since a flatter band nearby can outweigh that state.", "The rest of the states lies in shells that aren't named, such as most elements' outer s, or in no orbital, as between the atoms. Most metals' empty p shells aren't projected on, so their neighbours' counts and shares take in part of that weight.", "These states are calculated without spin–orbit coupling, which would split Br 4p and Sn 5p.", "The remaining notes are on the crystal's structure and ground state.", "The gap of a halide in r²SCAN+rVV10 is typically 25 to 35% too narrow, by our tests.", "With spin–orbit coupling a gap in r²SCAN+rVV10 is usually too narrow, so it needn't be nearer the real one than the gap without."], "values": {"filled_shells": {"Sn 5s": {"electrons_per_atom": 1.9, "centre_eV": -5.11, "lower_mark_eV": -7.6, "upper_mark_eV": -0.6}, "Sn 5p": {"electrons_per_atom": 1.5, "centre_eV": null, "lower_mark_eV": null, "upper_mark_eV": -1.6}, "Ge 4s": {"electrons_per_atom": 1.9, "centre_eV": -6.42, "lower_mark_eV": -9.5, "upper_mark_eV": -0.9}, "Ge 4p": {"electrons_per_atom": 1.7, "centre_eV": null, "lower_mark_eV": null, "upper_mark_eV": -1.7}, "Br 4p": {"electrons_per_atom": 5.5, "centre_eV": -2.39, "lower_mark_eV": -4.0, "upper_mark_eV": -1.3}}, "shares_within_0.3_eV_of_the_valence_band_top_percent": {"Br 4p": 59, "Sn 5s": 18, "Ge 4s": 10, "Sn 5p": 6, "Ge 4p": 5, "the rest": 2}, "shares_within_0.3_eV_of_the_conduction_band_bottom_percent": {"Ge 4p": 38, "Sn 5p": 37, "Br 4p": 13, "the rest": 12}, "shares_of_the_highest_filled_state_percent": {"Br 4p": 58, "Sn 5s": 17, "Ge 4s": 12, "Sn 5p": 7, "Ge 4p": 5, "the rest": 2}, "shares_of_the_lowest_empty_state_percent": {"Ge 4p": 39, "Sn 5p": 38, "Br 4p": 11, "the rest": 12}}, "structure": {"cell": {"a": 7.408, "c": 20.181}, "sites": [["Na", "3a", 0, 0, 0], ["Na", "3a", 0, 0, 0.4902], ["Sn", "3a", 0, 0, 0.1803], ["Ge", "3a", 0, 0, 0.6704], ["Br", "9b", -0.0019, 0.2995, 0.0977], ["Br", "9b", 0.0263, 0.7265, 0.5972]], "relaxed_in": "r²SCAN+rVV10", "starting_structure": "a calculated one from the Alexandria database"}, "ground_state": {"method": "r²SCAN+rVV10", "program": "our DFT code", "energy_above_hull_meV_per_atom": 30, "magnetic_order": "none"}, "notes_on_the_results": {"notes": ["Part of Sn 5p lies far down, among the s bands, which pull its lower mark down to −14.0 eV, and can pull its centre too, which comes out at −4.15 eV, so neither is given as a value.", "Part of Ge 4p lies far down, among the s bands, which pull its lower mark down to −13.9 eV, and can pull its centre too, which comes out at −4.35 eV, so neither is given as a value."]}, "run_times": {"this_property": ["Our DFT code, r²SCAN+rVV10 single point with density of states (10 atoms, 4×4×4 k-mesh, 9×9×9 k-mesh for the density of states): 52 s on 16 vCPUs (Intel Xeon)."]}}